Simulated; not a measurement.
{"formula": "CaCr2O2(PO4)2", "space_group": "Fddd", "property": "relaxed structure and formation energy", "method": {"name": "r²SCAN+U (U = 1 eV on Cr)", "program": "dft", "known_error": "On oxides and halides with a U in our tests, it missed measured formation enthalpies by 0.03 eV per atom and volumes by 1% on average. Its competing phases and elements may have used any of our builds. Put on one zero, their energies agreed within 0.13 meV per atom in nine of ten, but about one magnetic run in fifty ended in another state."}, "notes": ["A learned potential took the relaxation's first steps, and DFT finished it. No distortion of lower symmetry was looked for, except any that an order of spins or orbitals brings, so the crystal may be unstable against one.", "The hull is built from a list of measured and predicted phases of these elements, in the same method. Most of those were relaxed by a learned potential and then loosely by DFT, which in a few left the potential's cell as it was.", "The energies of the metals with a U, and of O₂, F₂ and Cl₂, each have a shift that is fitted to measured formation enthalpies.", "The states at the Fermi level are averaged over about 0.1 eV.", "A label such as O1 counts that element's sites, in the structure's order.", "The formation energy is relative to fcc Ca, Cr's fitted energy, black P (measured enthalpies usually start from red P or else from white P, which lies higher) and O₂'s fitted energy.", "r²SCAN+U can choose the wrong magnetic order, or give one to a crystal that really has none."], "caution": "Some of these results are doubtful; see the notes after them.", "values": {"formation_energy_eV_per_atom": -2.521, "energy_above_hull_meV_per_atom": 20, "band_gap_eV": 0.0, "states_at_fermi_level_per_eV_per_atom": 0.1, "unenhanced_sommerfeld_coefficient_mJ_per_K2_per_mol_of_atoms": 0.23, "density_g_per_cm3": 3.78, "volume_Å3_per_atom": 10.72, "magnetic_order": "ferromagnetic", "kind_of_order_is_decided_in_this_method": true, "net_moment_μB_per_formula_unit": 4.0, "dimensions_of_bonding": 3, "is_polar": false, "nearest_neighbours_Å": {"P–O": 1.53, "Cr–O": 1.79, "Ca–O": 2.35}, "neighbours": {"Ca": "8 O (4 at 2.35 and 4 at 2.66 Å)", "Cr": "6 O (2 at 1.79, 2 at 2.00 and 2 at 2.01 Å) [CrO₆ octahedron, uneven bonds, angles 82 to 98°]", "P": "4 O (2 at 1.53 and 2 at 1.54 Å)", "O1": "2 Cr at 1.79 Å (140° apart)", "O2": "1 P at 1.53 Å, 1 Cr at 2.01 Å (P–O–Cr 138°) and 1 Ca at 2.66 Å", "O3": "1 P at 1.54 Å, 1 Cr at 2.00 Å (P–O–Cr 124°) and 1 Ca at 2.35 Å"}, "shortest_distances_of_other_pairs_Å": {"Cr–Cr": 3.36, "Ca–Cr": 3.62}, "lowest_mixture_of_other_formulas": [{"formula": "CrPO4", "space_group": "Imma", "share_of_atoms": 0.6, "formation_energy_eV_per_atom": -2.47, "structure_is_from": "the Materials Project"}, {"formula": "CaCrO4", "space_group": "I4_1/amd", "share_of_atoms": 0.2, "formation_energy_eV_per_atom": -2.456, "structure_is_from": "the Materials Project"}, {"formula": "Ca2P2O7", "space_group": "P4_1", "share_of_atoms": 0.183, "formation_energy_eV_per_atom": -3.098}, {"formula": "O2", "share_of_atoms": 0.017}], "energy_above_that_mixture_meV_per_atom": 20}, "structure": {"origin_choice": 2, "cell": {"a": 7.169, "b": 11.379, "c": 15.765}, "sites": [["Ca", "8a", 0.125, 0.125, 0.125], ["Cr", "16d", 0.5, 0.5, 0.5], ["P", "16g", 0.125, 0.125, 0.3329], ["O", "16g", 0.125, 0.125, 0.5391], ["O", "32h", 0.046, 0.3663, 0.5246], ["O", "32h", 0.1129, 0.0156, 0.8599]], "relaxed_in": "r²SCAN+U (U = 1 eV on Cr)", "before_relaxation": {"source": "a calculated one from the Materials Project", "space_group": "Fddd", "origin_choice": 2, "cell": {"a": 7.254, "b": 11.666, "c": 15.965}, "sites": [["Ca", "8a", 0.125, 0.125, 0.125], ["Cr", "16d", 0.5, 0.5, 0.5], ["P", "16g", 0.125, 0.125, 0.333], ["O", "16g", 0.125, 0.125, 0.5389], ["O", "32h", 0.0431, 0.3637, 0.5252], ["O", "32h", 0.1078, 0.0178, 0.8596]]}}, "notes_on_the_results": {"notes": ["Through its 8 O, Ca shares edges with 4 Cr and 2 P, and corners with 4 P. Through its 6 O, Cr shares edges with 2 Ca, and corners with 2 Cr (Cr–O–Cr 140°) and 4 P. Through its 4 O, P shares an edge with 1 Ca, and corners with 2 Ca and 4 Cr.", "No other structure of this formula was found to lie lower.", "Occupations of the d shells' natural orbitals, out of 1 for each spin, with U = 1 eV on Cr: Cr, majority 0.98, 0.80, 0.78, 0.39, 0.30 and minority 0.31, 0.24, 0.16, 0.15, 0.08.", "The electrons with a U may settle in several states, and this is the lowest that a search found in this cell.", "Its Fermi level lies about 1.1 eV below a gap of about 0.6 eV, with 4 holes between them for every 30 atoms.", "The crystal comes out as a metal with its U, which suits insulators: a U favours moments, and an order of charges or orbitals that would open a gap can be missed."]}, "run_times": {"relaxation_and_ground_state": ["The learned potential PET-OMat, first guess at the structure, which DFT may not use (30 atoms): 10 s on 4 vCPUs (Intel Xeon).", "r²SCAN+U single point, 13 runs (30 atoms): from 14 s (16 k-points, spin-polarised, light settings) to 35 s (32 k-points, spin-polarised) on 4 vCPUs (AMD EPYC), summing to 5.3 min.", "r²SCAN+U single point, 25 runs (spin-polarised): from 10 s (30 atoms, 63 k-points, light settings) to 5.8 min (60 atoms, 180 k-points) on 16 vCPUs, summing to 18 min.", "r²SCAN+U search for the lowest filling of the orbitals, 2 runs (30 atoms, 12 k-points, spin-polarised, light settings): 23 to 24 s each on 4 vCPUs (AMD EPYC).", "r²SCAN+U relaxation, 4 runs (spin-polarised): from 34 s (30 atoms, 135 k-points, 6 steps) to 5.0 min (60 atoms, 72 k-points, 11 steps) on 16 vCPUs (AMD EPYC), summing to 9.4 min.", "r²SCAN+U single point with band energies, 2 runs (30 atoms, 360 k-points, spin-polarised): 34 s (bands at 11 k-points) and 71 s (bands at 143 k-points) on 16 vCPUs (AMD EPYC).", "Together these used 8.1 vCPU-hours."]}}